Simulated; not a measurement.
{"formula": "LiYSiO4", "space_group": "Pnma", "property": "refractive index and optical absorption", "method": {"name": "r²SCAN by independent particles, moved to HSE06's gap, without excitons, local fields, phonons or spin–orbit coupling", "program": "dft", "known_error": "In our tests on 54 crystals with direct gaps over 1.2 eV, it missed the refractive index measured below the gap by 3% on average, while Abbe numbers were about a quarter too high, and absorption near the edge was often only half the measured."}, "notes": ["The onsets share the error of HSE06's gap. In our tests on 19 crystals other than halides to which it gave over 6 eV, HSE06 missed the measured gap, mostly an edge of absorption, by 0.65 eV on average, and was usually too narrow.", "The remaining notes are on the crystal's structure and ground state.", "The gap in r²SCAN is typically 20 to 30% too narrow, by our tests."], "caution": "The crystal's structure or ground state is in some doubt; see the notes after the results.", "structure": {"cell": {"a": 10.787, "b": 6.33, "c": 4.902}, "sites": [["Li", "4a", 0, 0, 0], ["Y", "4c", 0.2218, 0.25, 0.4659], ["Si", "4c", 0.4148, 0.25, 0.9059], ["O", "4c", 0.0528, 0.25, 0.7243], ["O", "4c", 0.4062, 0.25, 0.2332], ["O", "8d", 0.1594, 0.5484, 0.2649]], "relaxed_in": "r²SCAN", "starting_structure": "a calculated one from the Materials Cloud three-dimensional crystals database, as copied in the data set Massive Atomic Diversity"}, "values": {"refractive_index_at_long_wavelengths": 1.7, "electronic_permittivity": 2.89, "refractive_index_at_589_nm": 1.72, "refractive_index_at_589_nm_by_polarisation": {"along a": 1.73, "along b": 1.71, "along c": 1.7}, "birefringence_at_long_wavelengths": 0.024, "birefringence_at_589_nm": 0.026, "abbe_number": 63, "onset_of_direct_absorption_at_1_per_μm_eV": 7.23, "onset_above_band_gap_eV": 0.59, "onset_of_direct_absorption_at_10_per_μm_eV": 7.86, "direct_absorption_at_589_nm_per_μm": 0, "efficiency_of_an_ideal_solar_cell_0.5_μm_thick_by_direct_absorption_percent": 0.0}, "ground_state": {"method": "r²SCAN", "program": "dft", "energy_above_hull_meV_per_atom": 16, "magnetic_order": "none"}, "notes_on_the_results": {"notes": ["Every transition is moved up by 1.07 eV, which makes the least direct gap 6.68 eV, as in HSE06. The band gap in HSE06 is 6.64 eV, and without phonons nothing is absorbed between the two.", "The transition across r²SCAN's least direct gap, at Γ, is forbidden or nearly so: its Kane energy 2|p|²/m is under 0.01 eV. The first transition at that point whose mean Kane energy is 1 eV or more lies 0.76 eV higher.", "Direct absorption that is under 1 per μm, but can still matter in a thick piece, begins at the least direct gap of 6.68 eV.", "Some polarisation reaches 1 per μm at 7.11 eV, and at 7.40 eV all of them do, a spread of 0.30 eV. By axis, it is first reached at 7.40 eV along a, 7.11 eV along b and 7.34 eV along c.", "Up to 14 eV, the mean ε₂, smoothed, has peaks of 3.3 at 9.0 eV, 3.6 at 10.3 eV and 3.8 at 11.4 eV.", "The remaining notes are on the crystal's structure and ground state.", "The crystal lies 16 meV per atom above another structure of this formula, one from the Materials Project in space group P2_1/c."]}, "run_times": {"this_property": ["HSE06 single point with band energies (28 atoms, 18 k-points, bands at 6 k-points): 31 s on 16 vCPUs (AMD EPYC).", "r²SCAN single point with independent-particle optics, 2 runs (28 atoms, 48 k-points): 25 s (1 k-point for the optics, 74 empty bands) and 8.3 min (101 empty bands) on 4 vCPUs (AMD EPYC).", "Together these used 43 vCPU-minutes."]}}